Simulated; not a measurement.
{"formula": "AgCuPtO4", "space_group": "Imma", "property": "Bader charges", "method": {"name": "r²SCAN+U (U = 3 eV on Cu), with Bader's analysis of the density", "program": "our DFT code", "known_error": "In our tests on over 100 crystals, our DFT code's and VASP's mean charges of an element differed by 0.01 e in the median, and by about 0.3 e at most, in perchlorates, where our DFT code's match a calculation with all the electrons."}, "notes": ["Sites are numbered by element in the order of the structure's list, and are given only where an element's atoms differ by 0.05 e or more.", "A Bader charge is not an oxidation state: in a salt it's usually smaller, and in an alloy it also counts how the atoms share the space.", "Our own script averages the atoms' charges, and gives any maximum of the density on a bond between two like atoms of a non-metal or metalloid to those atoms.", "Electrons between the atoms, as in an electride, count as an atom's unless the density has a maximum there.", "The values leave out spin–orbit coupling.", "The remaining notes are on the crystal's structure and ground state.", "r²SCAN+U can choose the wrong magnetic order, or give one to a crystal that really has none."], "caution": "The crystal's structure or ground state is in some doubt; see the notes after the results.", "values": {"mean_charges_e": {"Ag": 0.82, "Cu": 1.2, "Pt": 1.69, "O": -0.93}, "charges_of_unlike_sites_e": {"O1": -0.97, "O2": -0.89}, "mean_basin_volumes_Å3": {"Ag": 17.9, "Cu": 10.0, "Pt": 12.5, "O": 11.2}}, "structure": {"cell": {"a": 5.61, "b": 6.224, "c": 9.767}, "sites": [["Ag", "4e", 0, 0.25, 0.67], ["Cu", "4c", 0.25, 0.25, 0.25], ["Pt", "4a", 0, 0, 0], ["O", "8h", 0, 0.0453, 0.2027], ["O", "8i", 0.2254, 0.25, 0.9934]], "relaxed_in": "r²SCAN+U (U = 3 eV on Cu)", "starting_structure": "a calculated one from the Alexandria database"}, "ground_state": {"method": "r²SCAN+U", "program": "our DFT code", "energy_above_hull_meV_per_atom": 25, "magnetic_order": "ferrimagnetic"}, "notes_on_the_results": {"notes": ["The remaining notes are on the crystal's structure and ground state.", "The crystal comes out as a metal with its U, which suits insulators: a U favours moments, and an order of charges or orbitals that would open a gap can be missed."]}, "run_times": {"this_property": ["Our DFT code, r²SCAN+U single point with Bader charges (14 atoms, 576 k-points, spin-polarised): 44 s on 16 vCPUs (AMD EPYC)."]}}